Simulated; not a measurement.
{"formula": "MgCu4In", "space_group": "F-43m", "property": "surface energy and work function", "of": {"face": "(1 1 0)", "terminations": ["MgCu2In, with 2 Cu at 1.23 Å beneath it as cut", "2 Cu, with MgCu2In at 1.24 Å beneath it as cut"]}, "method": {"name": "r²SCAN on a slab", "program": "dft", "known_error": "In our r²SCAN tests, work functions were 0.2 eV too low on average and up to 0.7 (37 faces of 16 crystals), and five elements' mean surface energies within 21% of measurement; compounds' are untested."}, "notes": ["The surface stress is rough: in our test on one face of a metal, it went from 0.8 to 1.9 N/m with the mesh and the thickness.", "The cut breaks 20.3 Cu–In (2.90 Å), 20.3 Mg–Cu (2.90 Å), 17.4 Cu–Cu (2.46 to 2.48 Å) and 5.8 Mg–In (3.03 Å) bonds per nm², for the two new faces together.", "The slab's two sides differ, so its energy and stress are their means, and any pair of numbers is in the order of the terminations.", "The slab is bare and stoichiometric. A learned potential (PET-OMat) chose its cut and starting positions, from which r²SCAN relaxed it, with its middle held. A reconstruction may have been missed, and no other thickness was tried."], "structure": {"cell": {"a": 6.987}, "sites": [["Mg", "4a", 0, 0, 0], ["Cu", "16e", 0.6253, 0.6253, 0.6253], ["In", "4c", 0.25, 0.25, 0.25]], "relaxed_in": "r²SCAN", "starting_structure": "a calculated one from the Materials Project", "slab": {"atoms": 30, "thickness_A": 12.4, "surface_cell": {"a": 4.94, "b": 6.99, "gamma": 90.0}}}, "values": {"mean_surface_energy_J_per_m2": 1.39, "work_function_eV": [4.08, 4.17], "mean_tensile_surface_stress_averaged_over_directions_N_per_m": 0.7, "outer_atoms_move_out_from_slab_middle_A": [{"Mg": -0.09, "Cu": -0.21, "In": -0.1}, {"Cu": -0.18}]}, "ground_state": {"method": "r²SCAN", "program": "dft", "energy_above_hull_meV_per_atom": 0, "magnetic_order": "none"}, "notes_on_the_results": {"notes": ["Another cut of this face gives 1.39 J/m²."]}, "run_times": {"this_property": ["The learned potential PET-OMat, first guess at the structure, which DFT may not use (6 atoms): 13 s on 4 vCPUs (AMD EPYC).", "The learned potential PET-OMat, screening and relaxations of candidate slabs, 3 runs (at most 112 atoms): from 41 s (1 face) to 3.0 min (7 faces) on 16 vCPUs, summing to 4.6 min.", "r²SCAN relaxation in a fixed cell, 6 runs (cell with vacuum, 4 steps): from 27 s (24 atoms, 64 k-points) to 75 s (30 atoms, 48 k-points) on 16 vCPUs (AMD EPYC), summing to 5.1 min.", "r²SCAN single point, 7 runs: from 29 s (24 atoms, 121 k-points, cell with vacuum) to 86 s (30 atoms, 88 k-points, cell with vacuum) on 16 vCPUs (AMD EPYC), summing to 6.1 min.", "r²SCAN single point, 3 runs (6 atoms): from 92 s (2,057 k-points) to 3.1 min (2,376 k-points) on 4 vCPUs (AMD EPYC), summing to 6.2 min.", "Together these used 4.6 vCPU-hours.", "These runs were for 6 cuts of its faces together."]}}